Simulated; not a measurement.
{"material": "P2₁/m Bi₂In₄S₉(001) on Pnma GeSe(001)", "family": "junctions of semiconductors and insulators", "design": {"substrate": "GeSe", "film": "Bi2In4S9", "fit": 1}, "method": "One abrupt interface between two stoichiometric slabs in vacuum, at 0 K, with the film strained to the substrate. Indices are on the axes of each space group's standard setting. Each crystal was relaxed beforehand in r²SCAN+rVV10 in VASP. The learned potential PET-MAD ranked its faces and endings, and with D3 chose the arrangement, and but for magnetic metals and some other magnets set the film's thinning and inner displacements and each slab's far face, which DFT holds as they are. r²SCAN+rVV10 in our DFT code (PAW, 480 eV, dipole correction) relaxed up to 6 Å on each side of the interface, and the same atoms of each slab alone, for up to three pairs of endings. The values are those of the pair with the highest work of separation less the cost of its two cuts, which is the potential's less what the bare slabs gain in DFT. Band edges are those of the unstrained bulk crystals in HSE06, plus any spin–orbit shift, lined up by the atoms' potentials in each slab's middle, and followed to the interface along any field there. The spin–orbit shifts of Bi₂In₄S₉ are HSE06's own, on that build. They're how far the whole zone's edges move, against the mean potential, when the coupling is turned on. The spin–orbit shifts of GeSe are from r²SCAN in VASP.", "check_against_measurements": {"summary": "The valence offsets were compared with published measurements on 103 pairs, whatever face was measured, and the conduction offsets on 40, many of them derived from measured gaps. They were 0.91 and 0.93 eV off (root mean square). Half of the valence offsets were within 0.38 eV, but 19 missed by over 1 eV, and the worst by 3.9 eV. Sorted afterwards, those with a face that is said to be made neutral by a partly filled plane, or with a warning of a field, did no better than predicting no change, and those with a gap of over 6 eV were about 1.2 eV off. The work and the dipole are unchecked. About a fifth of the library was added after this comparison: most of its magnets, ordered alloys and semimetals, every crystal of over 24 atoms, and those with Pr, Nd or a noble gas.", "properties": {"valence offset": {"bar": "missed, with a mean error in a change of 0.92 eV, against a bar of 0.35 and 1.76 for predicting no change", "least_change_taken_as_resolved": "0.95 eV"}, "conduction offset": {"bar": "missed, with a mean error in a change of 0.70 eV, against a bar of 0.35 and 1.42 for predicting no change", "least_change_taken_as_resolved": "0.95 eV"}}}, "warnings": ["Only those faces of Bi₂In₄S₉ that have small cells were tried, so it may have one of lower energy.", "Nothing tests how far the two crystals would react in time, or whether this interface could be grown. Other faces, endings or oxygen contents can give very different values."], "caution": "Some of these results are doubtful; see the notes after them.", "substrate": {"formula": "GeSe", "space_group": "Pnma", "lattice_lengths_A": [10.904, 3.785, 4.571], "face": "(001)", "cells_in_the_ending": 1, "outer_planes_before_relaxing": "Ge, Se₂ at 1.8 Å, Ge at 2.3 Å", "on_the_relaxed_bare_face": "each element's outermost atom lies at a depth of 0.0 Å for Ge and 1.2 Å for Se", "hse06_gap_eV": 1.33, "r2scan_rvv10_gap_without_spin_orbit_coupling_eV": 1.04, "spin_orbit_coupling_included": true, "bare_ionisation_energy_eV": 4.86, "bare_electron_affinity_eV": 3.53}, "film": {"formula": "Bi2In4S9", "space_group": "P2_1/m", "lattice_lengths_A": [11.127, 3.925, 16.244], "face": "(001)", "cells_in_the_ending": 1, "outer_planes_before_relaxing": "S, BiS at 0.4 Å, In at 0.8 Å, S at 1.8 Å", "on_the_relaxed_bare_face": "each element's outermost atom lies at a depth of 0.0 Å for S, 0.9 Å for In and 1.5 Å for Bi", "note": "The lattice lengths are the unstrained crystal's, and the bare levels the strained film's.", "hse06_gap_eV": 2.17, "r2scan_rvv10_gap_without_spin_orbit_coupling_eV": 2.06, "spin_orbit_coupling_included": true, "bare_ionisation_energy_eV": 6.39, "bare_electron_affinity_eV": 4.21}, "fit": "1 cell of Bi₂In₄S₉(001) on 1 of GeSe(001), with [010] along [010], in 41.3 Å² and 100 atoms; the film is strained by −2.0% and −3.5% in the plane and +2.6% along its normal", "values": {"valence_offset_eV": -1.92, "conduction_offset_eV": -1.08, "work_of_separation_J_per_m2": 0.36, "shortest_distance_across_A": 3.1, "interface_dipole_eV": -0.39, "alignment": "staggered (type II), with the lower conduction edge in Bi₂In₄S₉ and the higher valence edge in GeSe"}, "standard_errors": {}, "definitions": {"valence_offset_eV": "The film's valence edge less the substrate's.", "conduction_offset_eV": "The film's conduction edge less the substrate's.", "work_of_separation_J_per_m2": "The energy to part the interface into two relaxed slabs, with the film still strained.", "shortest_distance_across_A": "The shortest distance between an atom of the substrate and one of the film.", "interface_dipole_eV": "How far joining raises the film's levels against the substrate's, from where a common vacuum level puts them."}, "search": ["the learned potential PET-MAD, with D3's dispersion, relaxed 48 placings of 3 pairs of endings, and has a work of separation of 0.37 J/m² for this one", "GeSe ends, before relaxing and in one cell of its face, in Ge, Se₂ at 1.8 Å, Ge at 2.3 Å", "Bi₂In₄S₉ ends, before relaxing and in one cell of its face, in S, BiS at 0.4 Å, In at 0.8 Å, S at 1.8 Å"], "other_endings": ["in the same DFT with Bi₂In₄S₉ ending in Bi, InS₂ at 0.3 Å, S at 0.7 Å, S at 2.6 Å, which ranks 0.07 J/m² behind: valence offset −1.66 eV, conduction offset −0.82 eV, dipole −0.33 eV and work of separation 0.39 J/m², with a bare ionisation energy of 6.19 eV for Bi₂In₄S₉ and S–Ge nearest across (its joined cell's furthest atom, of Ge, moved 0.75 Å)", "in the same DFT with Bi₂In₄S₉ ending in Bi, S at 0.3 Å, S at 2.6 Å, InS at 3.0 Å (the cut goes through a plane of InS₂, and leaves it partly filled, with S), which ranks 0.09 J/m² behind: valence offset +0.04 eV, conduction offset +0.88 eV, dipole −0.01 eV and work of separation 0.37 J/m², with a bare ionisation energy of 4.81 eV for Bi₂In₄S₉ and Bi–Ge nearest across (its joined cell's furthest atom, of Bi, moved 1.35 Å; less sure, for a rearranged joined cell and a rearranged bare slab)"], "bonding": "shortest distance across 3.10 Å (S–Ge, the film's atom first); contacts within 1.17 times their covalent radii and 0.7 Å of both atoms' shortest: none", "structure": {"cell_A": [[3.785, 0.0, 0.0], [0.0, 10.904, 0.0], [0.0, 0.0, 71.68]], "symbols": "Ge Se Se Ge Ge Se Se Ge Ge Se Se Ge Ge Se Se Ge Ge Se Se Ge Ge Se Se Ge Ge Se Se Ge Ge Se Se Ge Ge Se Se Ge Ge Se Se Ge S S Bi In S In S S S In Bi S S In S S In S S Bi In S S S In S In Bi S S S S Bi In S In S S S In Bi S S In S S In S S Bi In S S S In S In Bi S S", "substrate_atoms": 40, "positions_from_the_learned_potential_A": [[2.84, 0.51, 7.72], [0.95, 1.53, 9.08], [2.84, 9.2, 9.0], [0.94, 4.1, 9.55], [0.94, 9.58, 10.68], [2.84, 3.81, 11.22], [0.95, 7.09, 11.3], [2.84, 1.29, 11.87], [2.84, 6.82, 12.99], [0.95, 1.61, 13.55], [2.84, 9.29, 13.66], [0.95, 4.11, 14.14], [0.95, 9.56, 15.36], [2.84, 3.84, 15.84], [0.95, 7.06, 15.94], [2.84, 1.34, 16.42], [2.84, 6.8, 17.64], [0.95, 1.61, 18.12], [2.84, 9.29, 18.23], [0.95, 4.11, 18.71], [0.95, 9.56, 19.93], [2.84, 3.84, 20.41], [0.95, 7.06, 20.51], [2.84, 1.34, 20.99], [2.84, 6.8, 22.22], [0.95, 1.61, 22.7], [2.84, 9.29, 22.8], [0.95, 4.11, 23.28], [0.95, 9.56, 24.5], [2.84, 3.84, 24.98], [0.95, 7.07, 25.02], [2.84, 1.34, 25.66], [2.84, 6.81, 26.73], [0.95, 1.6, 27.37], [2.84, 9.31, 27.34], [0.95, 4.1, 27.92], [0.95, 9.53, 29.06], [2.84, 3.76, 29.62], [0.95, 6.99, 29.36], [2.84, 6.09, 30.81], [0.95, 4.52, 63.96], [2.84, 0.21, 63.46], [2.83, 2.61, 62.41], [2.84, 6.02, 63.07], [0.94, 7.79, 62.78], [0.94, 10.29, 61.87], [0.94, 1.79, 60.72], [2.84, 5.42, 60.59], [2.84, 9.37, 60.25], [0.95, 7.06, 60.18], [2.84, 2.31, 58.09], [0.94, 7.5, 57.72], [0.95, 4.13, 57.68], [2.84, 9.2, 57.67], [0.94, 0.2, 57.24], [2.84, 2.3, 55.46], [0.95, 4.22, 55.03], [2.84, 9.29, 55.01], [2.84, 5.92, 54.98], [0.95, 0.21, 54.61], [2.84, 7.13, 52.86], [0.95, 3.11, 52.75], [0.95, 8.45, 52.03], [2.84, 0.53, 51.15], [2.84, 3.14, 51.08], [2.84, 5.68, 50.73], [0.94, 7.1, 49.65], [0.95, 0.25, 49.3], [0.94, 2.88, 49.16], [2.84, 8.64, 48.76], [0.94, 5.96, 47.32], [2.84, 0.82, 46.92], [2.84, 3.45, 46.79], [2.84, 7.51, 46.43], [0.94, 8.93, 45.36], [0.95, 0.57, 45.0], [0.94, 3.18, 44.93], [2.84, 6.16, 44.05], [2.84, 0.58, 43.33], [0.94, 7.49, 43.22], [2.84, 3.5, 41.46], [0.94, 8.69, 41.1], [0.95, 5.32, 41.06], [2.84, 10.39, 41.05], [0.94, 1.4, 40.62], [2.84, 3.49, 38.84], [0.95, 5.41, 38.41], [2.84, 10.48, 38.39], [2.84, 7.11, 38.35], [0.95, 1.4, 37.99], [2.84, 8.5, 36.34], [0.95, 4.25, 36.12], [0.95, 9.88, 35.49], [2.84, 1.73, 34.11], [2.84, 4.49, 34.45], [2.84, 7.08, 34.19], [0.95, 8.71, 33.18], [0.94, 1.82, 32.32], [0.94, 4.38, 32.6], [2.85, 9.65, 31.82]], "relaxed_positions_A": [[2.84, 0.51, 7.72], [0.95, 1.53, 9.08], [2.84, 9.2, 9.0], [0.94, 4.1, 9.55], [0.94, 9.58, 10.68], [2.84, 3.81, 11.22], [0.95, 7.09, 11.3], [2.84, 1.29, 11.87], [2.84, 6.82, 12.99], [0.95, 1.61, 13.55], [2.84, 9.29, 13.66], [0.95, 4.11, 14.14], [0.95, 9.56, 15.36], [2.84, 3.84, 15.84], [0.95, 7.06, 15.94], [2.84, 1.34, 16.42], [2.84, 6.8, 17.64], [0.95, 1.61, 18.12], [2.84, 9.29, 18.23], [0.95, 4.11, 18.71], [0.95, 9.56, 19.93], [2.84, 3.84, 20.41], [0.95, 7.06, 20.51], [2.84, 1.34, 20.99], [2.84, 6.8, 22.22], [0.95, 1.61, 22.7], [2.84, 9.29, 22.8], [0.95, 4.11, 23.28], [0.95, 9.56, 24.5], [2.84, 3.84, 24.98], [0.95, 7.07, 25.04], [2.84, 1.35, 25.66], [2.84, 6.78, 26.74], [0.95, 1.62, 27.38], [2.84, 9.3, 27.32], [0.95, 4.09, 27.95], [0.95, 9.53, 29.05], [2.84, 3.75, 29.68], [0.95, 6.97, 29.33], [2.84, 6.13, 30.83], [0.95, 4.55, 63.96], [2.84, 0.23, 63.46], [2.83, 2.64, 62.42], [2.84, 6.05, 63.07], [0.94, 7.82, 62.78], [0.95, 10.31, 61.88], [0.94, 1.81, 60.72], [2.84, 5.45, 60.59], [2.84, 9.4, 60.25], [0.95, 7.09, 60.18], [2.84, 2.33, 58.09], [0.94, 7.52, 57.72], [0.95, 4.16, 57.68], [2.84, 9.22, 57.67], [0.94, 0.23, 57.24], [2.84, 2.33, 55.46], [0.95, 4.25, 55.03], [2.84, 9.31, 55.01], [2.84, 5.94, 54.98], [0.95, 0.23, 54.61], [2.84, 7.15, 52.86], [0.95, 3.14, 52.76], [0.95, 8.47, 52.03], [2.84, 0.55, 51.15], [2.84, 3.16, 51.08], [2.84, 5.7, 50.73], [0.95, 7.12, 49.65], [0.95, 0.28, 49.3], [0.95, 2.91, 49.16], [2.84, 8.67, 48.76], [0.94, 5.99, 47.32], [2.84, 0.84, 46.92], [2.84, 3.47, 46.79], [2.84, 7.53, 46.43], [0.94, 8.96, 45.36], [0.95, 0.6, 45.0], [0.94, 3.2, 44.93], [2.84, 6.19, 44.05], [2.84, 0.61, 43.33], [0.94, 7.52, 43.23], [2.84, 3.52, 41.47], [0.94, 8.72, 41.1], [0.95, 5.35, 41.06], [2.84, 10.41, 41.05], [0.94, 1.42, 40.62], [2.84, 3.52, 38.84], [0.95, 5.44, 38.41], [2.84, 10.5, 38.39], [2.84, 7.13, 38.36], [0.95, 1.42, 37.99], [2.84, 8.48, 36.29], [0.95, 4.28, 36.12], [0.95, 9.89, 35.5], [2.84, 1.75, 34.03], [2.84, 4.49, 34.43], [2.84, 7.1, 34.16], [0.95, 8.74, 33.15], [0.95, 1.87, 32.23], [0.95, 4.42, 32.6], [2.84, 9.7, 31.82]], "largest_force_eV_per_A": 0.016}, "notes_on_the_results": {"warnings": ["The calculated cell of GeSe differs in shape from its measured one by over 5%, so the fit and the strains may not be the real crystal's.", "The comparison with measurements had no search of the whole zone, and took every spin–orbit shift from r²SCAN, so it doesn't test how the edges of Bi₂In₄S₉ are found here."]}, "run_times": ["structure search with the learned potential PET-MAD and D3 (100 atoms): 343 s on 16 vCPUs (AMD EPYC).", "r²SCAN+rVV10 potentials and edges of a bulk crystal in our DFT code, 2 runs (8 to 30 atoms): 7 to 28 s each on 16 vCPUs (AMD EPYC).", "HSE06 band edges of a bulk crystal in our DFT code (8 atoms): 10 s on 16 vCPUs (AMD EPYC).", "HSE06 band edges of a bulk crystal in our DFT code (30 atoms): 12 s on 60 vCPUs (AMD EPYC).", "r²SCAN+rVV10 relaxation of a slab in our DFT code, 7 runs (40 to 100 atoms): 75 to 927 s each on 16 vCPUs (AMD EPYC, Intel Xeon).", "r²SCAN+rVV10 single point of a slab in our DFT code, 7 runs (40 to 100 atoms): 24 to 304 s each on 16 vCPUs (AMD EPYC, Intel Xeon).", "HSE06 band edges of GeSe, at listed points and over the zone, in our DFT code (8 atoms): 22 s on 16 vCPUs (Intel Xeon).", "HSE06 band edges of Bi₂In₄S₉, at listed points and over the zone, in our DFT code (30 atoms): 33 s on 16 vCPUs (AMD EPYC).", "HSE06 band edges of Bi₂In₄S₉ over the zone, without and with spin–orbit coupling, each started from r²SCAN, in our DFT code (30 atoms): 1,197 s on 16 vCPUs (Intel Xeon)."]}